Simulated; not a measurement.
{"formula": "Ag2MnSnS4", "space_group": "I-4", "property": "band gap", "method": {"name": "HSE06, without phonons or spin–orbit coupling, but for the values that name the coupling", "program": "dft", "known_error": "In our tests on eight chalcogenides of divalent manganese, HSE06 missed the measured gap by 0.3 eV on average, and was about 1 eV too narrow in the one oxide."}, "notes": ["Whether the gap is direct is judged in the zone of the magnetic cell, which is twice as large as the crystal's primitive cell and folds its bands.", "That is with the moments along c, and is only an estimate, since a magnet's band edges may be other states in the two methods.", "The remaining notes are on the crystal's structure and ground state.", "r²SCAN can choose the wrong magnetic order, or give one to a crystal that really has none."], "structure": {"cell": {"a": 5.824, "c": 11.134}, "sites": [["Ag", "2a", 0, 0, 0], ["Ag", "2c", 0, 0.5, 0.25], ["Mn", "2b", 0, 0, 0.5], ["Sn", "2d", 0, 0.5, 0.75], ["S", "8g", 0.2285, 0.2505, 0.6239]], "relaxed_in": "r²SCAN", "starting_structure": "a guess, made by putting other elements into another crystal's structure, and relaxing or resizing it with learned potentials"}, "values": {"band_gap_eV": 1.8, "gap_type": "direct", "least_direct_gap_eV": 1.8, "band_gap_with_spin_orbit_eV": 1.79}, "measured": ["Measured on Ag2MnSnS4 (monoclinic): band gap 2.0 eV."], "ground_state": {"method": "r²SCAN", "program": "dft", "energy_above_hull_meV_per_atom": 0, "band_gap_eV": 1.09, "band_gap_with_spin_orbit_eV": 1.08, "magnetic_order": "antiferromagnetic"}, "notes_on_the_results": {"notes": ["The gap with spin–orbit coupling is HSE06's, less the 0.01 eV that the coupling takes from the gap in r²SCAN on this structure."]}, "run_times": {"this_property": ["HSE06 single point with band energies (16 atoms, 18 k-points, bands at 4 k-points, spin-polarised): 65 s on 16 vCPUs (AMD EPYC)."]}}